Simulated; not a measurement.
{"formula": "Al2MoO6", "space_group": "P4_2/mnm", "property": "lattice thermal conductivity", "of": {"temperature_K": 300}, "method": {"name": "the phonons' Boltzmann equation with three-phonon, four-phonon and isotope scattering, and wave-like tunnelling between branches, on forces from r²SCAN", "program": "The DFT code, phono3py 4.13 and FourPhonon 1.3, with our own scripts for the force constants", "known_error": "In our test of r²SCAN near 300 K on 44 crystals that are bonded in three dimensions, it lay typically 13% above single crystals' measured values and 50% above polycrystals', and one in ten was off by a factor of 2."}, "notes": ["The crystal is taken as perfectly ordered, and any mixing of its elements on one kind of site, as in a solid solution, would usually lower the conductivity, and greatly if their masses differ widely.", "The conductivity is a mean over directions, for the perfect lattice as it is at 0 K, whether or not that survives to this temperature.", "The force constants were fitted to the forces in 66 randomly displaced supercells, with Born charges found by perturbation theory with r²SCAN.", "The strongest bonds set the cubic forces' share, which says little of a loosely held atom.", "The carriers' medians are weighted by the heat that each mode carries, and that of the free path needn't be the product of the other two. These medians follow whichever modes still carry the heat, so more scattering can raise them.", "Branches are counted from the lowest at each wavevector.", "The phonons' mesh has 405 wavevectors, and a listed mode's share of the heat is that of all its equivalent wavevectors together. The modes nearest Γ also stand for the longer waves that the mesh misses, so their shares, and those of the lowest frequencies, depend on the mesh.", "Tunnelling between branches is in the conductivity, and is left out of the shares of the heat and of the medians.", "The grains' walls are taken to scatter every phonon. The values by axis within one grain have the bulk crystal's tunnelling.", "An element's sites are numbered in the order in which the structure lists them.", "Wavevectors q are in the reciprocal axes of the conventional cell.", "The remaining notes are on the crystal's structure and ground state.", "The gap in r²SCAN is typically 20 to 30% too narrow, by our tests."], "values": {"conductivity_W_per_m_K": 11, "conductivity_by_axis_W_per_m_K": {"a": 12, "b": 12, "c": 9.8}, "isotopically_pure_conductivity_W_per_m_K": 11, "conductivity_in_100_nm_grains_W_per_m_K": 7.6, "conductivity_by_axis_within_one_100_nm_grain_W_per_m_K": {"a": 8.2, "b": 8.2, "c": 6.3}, "frequency_below_which_heat_is_carried_in_100_nm_grains_cm-1": {"50%": 134, "90%": 337}, "percent_of_heat_by_the_lowest_three_branches_in_100_nm_grains": 52, "lattice_thermal_diffusivity_mm2_per_s": 3.8, "isochoric_heat_capacity_MJ_per_m3_K": 2.97, "heat_carriers": {"median_free_path_nm": 31, "median_speed_km_per_s": 4.5, "median_lifetime_ps": 6.1, "percent_of_heat_capacity_that_carries_half_the_heat": 0.79}, "frequency_below_which_heat_is_carried_cm-1": {"50%": 107, "90%": 283}, "percent_of_heat_by_frequency_cm-1": {"0 to 50": 14, "50 to 100": 34, "100 to 150": 21, "150 to 200": 12, "200 to 250": 6, "250 to 300": 3, "300 to 350": 3, "350 to 400": 3, "over 400": 3}, "percent_of_heat_by_branch": {"1": 31, "2": 17, "3": 18, "4": 6, "5": 9, "6": 3, "7 to 54": 17}, "modes_that_carry_the_most_heat": [{"branch": 1, "at": "q = (1/9, 1/9, 0)", "equivalent_wavevectors": 4, "frequency_cm-1": 44, "speed_km_per_s": 3.7, "lifetime_ps": 140, "percent_of_heat": 7.0}, {"branch": 3, "at": "q = (0, 0, 1/5)", "equivalent_wavevectors": 2, "frequency_cm-1": 81, "speed_km_per_s": 10, "lifetime_ps": 29, "percent_of_heat": 5.8}, {"branch": 3, "at": "q = (1/9, 0, 0)", "equivalent_wavevectors": 4, "frequency_cm-1": 67, "speed_km_per_s": 8.0, "lifetime_ps": 18, "percent_of_heat": 4.8}, {"branch": 1, "at": "q = (1/9, 0, 1/5)", "equivalent_wavevectors": 8, "frequency_cm-1": 59, "speed_km_per_s": 5.0, "lifetime_ps": 25, "percent_of_heat": 4.4}, {"branch": 1, "at": "q = (1/9, 0, 0)", "equivalent_wavevectors": 4, "frequency_cm-1": 45, "speed_km_per_s": 5.2, "lifetime_ps": 32, "percent_of_heat": 3.7}, {"branch": 1, "at": "q = (2/9, 1/9, 1/5)", "equivalent_wavevectors": 16, "frequency_cm-1": 90, "speed_km_per_s": 5.0, "lifetime_ps": 9.8, "percent_of_heat": 2.6}, {"branch": 1, "at": "q = (2/9, 1/9, 0)", "equivalent_wavevectors": 8, "frequency_cm-1": 86, "speed_km_per_s": 6.7, "lifetime_ps": 10, "percent_of_heat": 2.6}, {"branch": 2, "at": "q = (1/9, 0, 0)", "equivalent_wavevectors": 4, "frequency_cm-1": 57, "speed_km_per_s": 6.7, "lifetime_ps": 13, "percent_of_heat": 2.4}], "heat_capacity_weighted_anharmonic_linewidth_percent_of_frequency": 2.1, "cubic_forces_at_classical_thermal_displacements_percent_of_harmonic": 13, "four_phonon_percent_of_heat_carrying_phonons_scattering": 5, "tunnelling_percent_of_conductivity": 7}, "structure": {"cell": {"a": 4.487, "c": 8.572}, "sites": [["Al", "4e", 0, 0, 0.336], ["Mo", "2a", 0, 0, 0], ["O", "4f", 0.305, 0.305, 0], ["O", "8j", 0.3019, 0.3019, 0.3338]], "relaxed_in": "r²SCAN", "starting_structure": "a calculated one from the Alexandria database"}, "ground_state": {"method": "r²SCAN", "program": "dft", "energy_above_hull_meV_per_atom": 60, "magnetic_order": "none"}, "notes_on_the_results": {"notes": ["The conductivity would be 5% higher without four-phonon scattering, and unchanged in the relaxation-time approximation.", "Our own correction for the longest sound waves, which phono3py's mesh samples poorly, gives 15% of the conductivity.", "Tunnelling isn't calculated again for the mean values without four-phonon scattering, with one isotope of each element and in grains, but is held at 0.77 W/(m K).", "By the fitted force constants, the lowest optical mode at Γ is 93 cm⁻¹, moving the atoms mostly perpendicular to c, with 71% of its kinetic energy on Mo and 23% on Al; and the lowest mode of the waves that double the cell, at Z, is 77 cm⁻¹, moving the atoms mostly perpendicular to c, with 60% of its kinetic energy on Mo, 20% on Al and 20% on O (13% on O2).", "A separate calculation of its harmonic spectrum, by frozen waves, found no imaginary mode at its own wavevectors."]}, "run_times": {"this_property": ["Drawing of randomly displaced supercells: 3 s on 4 vCPUs (AMD EPYC).", "r²SCAN single point, 70 runs: from 7 s (72 atoms, 2×2×2 k-mesh) to 47 s (90 atoms, 3×3×3 k-mesh) on 16 vCPUs (AMD EPYC), summing to 17 min.", "r²SCAN DFPT permittivity and Born charges with their ground state (18 atoms, 128 k-points, further k-points of its own for the field's response): 22 s on 16 vCPUs (AMD EPYC).", "phono3py and FourPhonon, phonon Boltzmann transport with three-phonon scattering and randomly sampled four-phonon processes, after a fit of force constants to given forces (18 atoms, 405 three-phonon q-points): 4.3 min on 16 vCPUs (AMD EPYC).", "Together these used 5.9 vCPU-hours."]}}